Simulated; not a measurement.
{"formula": "GaCrWO6", "space_group": "P4_2nm", "property": "dielectric response", "method": {"name": "r²SCAN+U (U = 1 eV on Cr and 3 eV on W) finite displacements for the vibrations and the Born charges, by forces and Berry phases, and HSE06 perturbation theory for the electronic permittivity, at 0 K, in its magnetic order", "program": "dft", "known_error": "In our tests of this method on magnetic insulators in which HSE06 gave a value, most of them with a U, the electronic permittivity was typically 5% from the measured one (12 crystals, whose mean errors reached 10%), and the static one typically 7% (15, many measured at room temperature, whose mean errors reached 21%)."}, "notes": ["Perturbation theory here doesn't take r²SCAN with spin, so the electronic permittivity is HSE06's, on the same structure.", "The indices and the reflectance, at normal incidence, hold well below the gap and above the vibrations, and the polarisability is by Clausius and Mossotti's relation. A single permittivity is a mean over directions, and the single index and the reflectance follow from the mean electronic permittivity. The principal indices are listed lowest first, and the birefringence is their spread.", "Tensors have x along a and y in the plane of a and b, and a Born tensor is that of the atom at its site's listed position, with a row for each direction of the field. An element's sites are numbered in the structure's order.", "The listed frequencies are harmonic, at Γ and transverse, with each degenerate set given once. Stability away from Γ wasn't calculated.", "The static permittivity is for a cell that keeps its shape, so it leaves out any part from a piezoelectric strain.", "The values leave out spin–orbit coupling.", "The remaining notes are on the crystal's structure and ground state.", "In our tests on oxides, the gap in r²SCAN with a U missed measured ones by 0.5 eV on average, and was about as often too wide as too narrow.", "r²SCAN+U can choose the wrong magnetic order, or give one to a crystal that really has none."], "structure": {"cell": {"a": 4.581, "c": 8.903}, "sites": [["Ga", "2a", 0, 0, 0], ["Cr", "2a", 0, 0, 0.3296], ["W", "2a", 0, 0, 0.6637], ["O", "4c", 0.1945, 0.1945, 0.8259], ["O", "4c", 0.1959, 0.1959, 0.5044], ["O", "4c", 0.2007, 0.2007, 0.1639]], "relaxed_in": "r²SCAN+U (U = 1 eV on Cr and 3 eV on W)", "starting_structure": "a calculated one from the Alexandria database"}, "values": {"static_permittivity": 21.2, "electronic_permittivity": 5.18, "ionic_permittivity": 16.0, "refractive_index": 2.28, "principal_refractive_indices": [2.234, 2.234, 2.358], "birefringence": 0.125, "reflectance_below_the_gap": 0.152, "electronic_polarisability_Å3_per_formula_unit": 13.0, "static_permittivity_tensor": [[20.6, 0, 0], [0, 20.6, 0], [0, 0, 22.4]], "electronic_permittivity_tensor": [[4.99, 0, 0], [0, 4.99, 0], [0, 0, 5.56]], "born_charges_e": [{"site": "Ga", "mean": 3.84, "tensor": [[3.7, -0.5, 0], [-0.5, 3.7, 0], [0, 0, 4.14]]}, {"site": "Cr", "mean": 3.58, "tensor": [[3.4, -0.62, 0], [-0.62, 3.4, 0], [0, 0, 3.96]]}, {"site": "W", "mean": 8.15, "tensor": [[7.78, -0.82, 0], [-0.82, 7.78, 0], [0, 0, 8.89]]}, {"site": "O1", "mean": -2.63, "tensor": [[-2.4, -1.18, -0.96], [-1.18, -2.4, -0.96], [-0.55, -0.55, -3.09]]}, {"site": "O2", "mean": -2.55, "tensor": [[-2.1, -0.91, 0.53], [-0.91, -2.1, 0.53], [0.54, 0.54, -3.47]]}, {"site": "O3", "mean": -2.6, "tensor": [[-2.94, -1.74, 0.06], [-1.74, -2.94, 0.06], [0.28, 0.28, -1.94]]}], "infrared_active_frequencies_cm-1": [78, 173, 218, 252, 284, 290, 298, 312, 332, 348, 400, 409, 461, 505, 519, 549, 561, 571, 656, 668, 695, 853], "permittivity_that_each_adds": [0.06, 0.11, 0.55, 3.72, 0.08, 0.32, 1.88, 2.94, 0.13, 1.13, 2.42, 0.24, 0.05, 0.28, 0.0, 0.09, 0.0, 1.69, 0.16, 0.06, 0.1, 0.0], "other_optical_frequencies_cm-1": [150, 164, 239, 247, 261, 336, 366, 422, 449, 452, 540, 639, 685, 770, 865], "highest_polar_longitudinal_frequency_cm-1": 853}, "ground_state": {"method": "r²SCAN+U", "program": "dft", "energy_above_hull_meV_per_atom": 17, "magnetic_order": "antiferromagnetic"}, "notes_on_the_results": {"notes": ["Of the 16.0 that the ions add to the mean permittivity, 3.72 comes from the vibration at 252 cm⁻¹ (kinetic energy 39% W, 38% O and 22% Cr), 2.94 from that at 312 cm⁻¹ (38% O, 29% Ga, 21% Cr and 12% W) and 2.42 from that at 400 cm⁻¹ (62% Cr and 38% O). The lowest vibration that adds 0.1 or more is at 173 cm⁻¹ (51% Ga, 28% Cr and 14% O), and adds 0.11. The polar vibrations' mean frequency, weighted by what each adds and taken over inverse squares, is 311 cm⁻¹. That leaves out those under 173 cm⁻¹, which together add only 0.06.", "The lowest optical vibration's kinetic energy is 68% W and 24% Ga, and the highest one's 99% O.", "For comparison, the crystal was relaxed again and calculated wholly in PBEsol, with a U of 2.8 eV on Cr and 6.2 eV on W. Its volume there is the same. Its gap on the k-mesh is then 1.99 eV. That gives a mean electronic permittivity of 6.06 and a static one of 20.9, with the lowest vibration at 80 cm⁻¹. That relaxation, and any run in PBEsol with phonons or Berry phases, count in this record's times, but not in its values."]}, "run_times": {"this_property": ["r²SCAN+U finite-difference Γ-point phonons with their ground state (36 atoms, 36 k-points, spin-polarised): 13 min on 16 vCPUs (Intel Xeon).", "r²SCAN+U single point with Berry-phase polarisation, 22 runs (36 atoms, 5×5×5 k-mesh, spin-polarised): 26 s to 3.1 min each on 16 vCPUs, summing to 34 min.", "HSE06 single point (36 atoms, 16 k-points, spin-polarised): 96 s on 16 vCPUs (Intel Xeon).", "HSE06 DFPT permittivity and Born charges with their ground state (36 atoms, 16 k-points, further k-points of its own for the field's response, spin-polarised): 7.5 min on 32 vCPUs (Intel Xeon).", "PBEsol+U single point (36 atoms, 32 k-points, spin-polarised): 25 s on 4 vCPUs (AMD EPYC).", "PBEsol+U single point (36 atoms, 147 k-points, spin-polarised): 25 s on 16 vCPUs (AMD EPYC).", "PBEsol+U relaxation (36 atoms, 32 k-points, spin-polarised, 5 steps): 16 s on 16 vCPUs (AMD EPYC).", "PBEsol+U single point with band energies, 2 runs (36 atoms, 147 k-points, spin-polarised): 22 s (bands at 10 k-points) and 30 s (bands at 39 k-points) on 16 vCPUs (AMD EPYC).", "PBEsol+U DFPT Γ-point phonons, permittivity and Born charges with their ground state (36 atoms, 36 k-points, further k-points of its own for the field's response, spin-polarised): 4.3 min on 16 vCPUs (Intel Xeon).", "Together these used 19 vCPU-hours."]}}